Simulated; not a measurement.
{"material": "amorphous Al₂₁Si₁₀Te₆₉ oxide", "nominal_atomic_percent": {"Al": 7.25, "O": 65.46, "Si": 3.45, "Te": 23.83}, "how_its_cells_were_made": "The learned potential PET-MAD-S 1.6 cooled 6 melts of about 101 atoms (starting temperature 2900 to 3100 K) at 63 to 69 K/ps, with its pressure corrected to DFT's, to 45% of their starting temperature, and then to 300 K in a few ps. VASP, in r²SCAN+rVV10 without spin, then relaxed each glass's atoms and volume at 0 K. Springs kept the hot anions from pairing. So fast a quench leaves more disorder than a real glass has, and the composition may really crystallise or unmix.", "cell": "Number 2 of 6. One cell's values scatter about the glass's.", "atoms_in_the_cell": {"Al": 6, "O": 65, "Si": 4, "Te": 24}, "structure": {"method": "A learned potential's quench, last relaxed in r²SCAN+rVV10 by our DFT code.", "cubic_cell_side_angstrom": 11.395, "positions_angstrom": {"Al": [[4.43, 10.2, 2.0], [7.78, 6.58, 10.81], [0.66, 4.5, 6.49], [4.75, 9.54, 5.01], [0.48, 6.22, 3.96], [8.73, 2.42, 2.09]], "O": [[6.05, 10.53, 1.53], [7.73, 5.8, 3.04], [8.13, 5.74, 7.85], [9.93, 9.26, 3.37], [6.34, 9.15, 5.74], [7.04, 10.27, 8.69], [8.18, 10.18, 11.32], [9.75, 4.31, 9.37], [9.41, 3.42, 0.63], [4.21, 2.66, 1.92], [8.81, 3.32, 3.67], [0.97, 5.44, 2.44], [3.39, 0.17, 2.39], [3.36, 10.22, 5.85], [7.32, 7.28, 0.95], [10.46, 1.79, 8.15], [11.06, 1.58, 10.85], [3.16, 6.39, 3.32], [10.29, 4.51, 6.73], [5.86, 1.36, 6.56], [10.15, 5.87, 3.9], [7.86, 0.62, 4.99], [4.24, 7.71, 5.38], [10.63, 2.02, 2.27], [3.46, 6.04, 9.36], [6.63, 0.84, 11.06], [5.31, 11.13, 4.35], [6.98, 3.01, 1.67], [3.34, 9.34, 0.85], [5.05, 1.12, 9.01], [4.46, 8.96, 3.29], [5.12, 4.56, 3.3], [7.47, 8.48, 3.33], [3.88, 0.95, 11.36], [9.55, 6.79, 10.88], [1.2, 5.74, 5.44], [3.99, 4.86, 5.76], [8.46, 7.55, 5.78], [8.23, 0.75, 1.78], [2.38, 8.59, 9.91], [2.88, 4.9, 0.6], [0.5, 9.03, 0.5], [6.77, 3.58, 5.66], [3.01, 10.9, 8.39], [0.35, 10.83, 9.14], [7.41, 2.99, 8.34], [4.82, 9.96, 10.01], [4.56, 6.93, 1.34], [9.16, 10.92, 7.11], [6.69, 7.22, 9.6], [5.29, 3.07, 10.78], [1.73, 1.83, 1.27], [4.07, 2.33, 4.87], [1.08, 3.0, 5.65], [10.45, 1.14, 5.11], [4.48, 8.23, 8.13], [1.41, 0.63, 6.72], [7.44, 4.85, 10.76], [10.59, 6.58, 8.26], [1.47, 4.61, 8.04], [5.68, 6.08, 7.16], [9.28, 8.8, 9.13], [0.78, 6.01, 10.48], [0.68, 10.35, 4.99], [0.91, 7.91, 3.59]], "Si": [[9.68, 5.25, 8.02], [7.29, 11.25, 0.83], [3.27, 1.42, 1.41], [5.23, 1.47, 10.6]], "Te": [[2.31, 6.44, 1.5], [1.9, 10.16, 7.0], [6.06, 1.42, 4.57], [1.9, 10.0, 11.17], [0.33, 9.64, 3.23], [3.51, 3.95, 4.14], [5.49, 3.98, 1.19], [9.03, 1.24, 6.44], [8.62, 7.37, 2.28], [2.12, 4.81, 9.83], [0.08, 2.88, 0.88], [0.92, 1.27, 4.96], [8.39, 3.31, 10.28], [5.04, 10.74, 8.26], [8.72, 10.57, 9.45], [5.89, 3.2, 7.25], [8.13, 9.25, 5.06], [4.29, 8.05, 10.04], [8.62, 4.93, 4.55], [3.8, 6.55, 6.76], [10.89, 7.58, 9.86], [7.08, 7.34, 7.7], [0.55, 1.29, 9.11], [4.98, 7.04, 3.15]]}}, "density": {"method": "The volume that VASP's r²SCAN+rVV10 gave after the learned potential's quench.", "known_error": "It was 4% from the measured density (root mean square) in 45 oxide glasses and dense films.", "g_per_cm3": 4.91}, "thermal_conductivity": {"method": "Calculated by the harmonic theory of Allen and Feldman, in r²SCAN+rVV10 without spin, by our plane-wave PAW DFT code. That relaxed the cell's atoms again at its volume, to 0.003 eV/Å, and found its force constants by perturbation theory, at 500 eV and Γ. They were interpolated to 4×4×4 wavevectors, with the long-ranged forces of the Born charges. A mode's diffusivity sums its couplings to the others by the heat flux, and we gave that sum's delta function a Gaussian's standard deviation of 1 meV, which is four spacings of the lower half of the modes. The modes have Bose–Einstein statistics, and the structure is frozen at every temperature. Anharmonicity, the long free paths of sound waves, any electrons' heat and a film's interfaces are left out.", "known_error": "It usually reads low, and it failed its check on films. For about 55 bulk oxide glasses at room temperature, it gave a median 0.8 of the measured value, and 0.65 to 1.1 for eight in ten. About a quarter of those were measured as diffusivities, which we multiplied by our own heat capacities. For 19 oxide and nitride films the median was 0.8 too, but that range was 0.5 to 1.6, and it predicted the changes between one laboratory's films no better than assuming none. In–Zn and In–Ga–Zn oxides read 0.45 to 0.75, and no oxide of Hf or Zr could be checked. Other temperatures are nearly unchecked, and the cold values can be much lower still, as Si₃N₄'s was at 100 K.", "at_300_k_w_per_m_k": 0.549, "along_x_y_and_z_at_300_k_w_per_m_k": [0.579, 0.522, 0.547], "by_temperature_w_per_m_k": {"100 K": 0.324, "150 K": 0.415, "200 K": 0.475, "250 K": 0.518, "300 K": 0.549, "400 K": 0.589, "500 K": 0.613, "600 K": 0.627}}, "dielectric_response": {"method": "Perturbation theory in r²SCAN+rVV10 by our DFT code, on a shifted 2×2×2 mesh, with the ions' part from the harmonic modes at Γ. One soft mode can dominate that part in a cell.", "known_error": "These weren't themselves checked against measurements. In 356 oxide cells both constants were a median 2% above those of a method in VASP, whose static constant erred by about 25% against measured oxides. That one was 1.6 to 1.8 times too high for five of nine films with much La or Zr, and only 0.4 to 0.6 of the four highest measured constants, those of Nb₂O₅, SrTa₂O₆, LaLuO₃ and a bismuth borate.", "electronic_dielectric_constant": 3.94, "static_dielectric_constant": 15.4, "mean_born_charges_e": {"Al": 3.28, "O": -2.06, "Si": 3.55, "Te": 4.16}}, "run_times": ["r²SCAN+rVV10 relaxation, perturbation theory with a field and Allen–Feldman sums in our DFT code (99 atoms): 681 s on 16 vCPUs (AMD EPYC)."]}